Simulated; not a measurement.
{"formula": "GaP", "space_group": "F-43m", "property": "the elastic constants, and the bulk, shear and Young's moduli, in a hybrid", "method": {"name": "small strains in a hybrid, starting from the crystal as relaxed in B3LYP", "program": "dft", "run_in": "B3LYP", "as_run": ["The DFT code strained the relaxed crystal in B3LYP. Its stresses are corrected for a coarse k-mesh by runs of r²SCAN."], "in_general": "The crystal is strained slightly along each independent direction, in the hybrid that relaxed it and its own magnetic order. Each cell's atoms are relaxed on a coarse k-mesh, and r²SCAN's change of stress on a fine one corrects for that, except in a magnetic or correlated insulator, or where a strain nearly closes r²SCAN's gap. The moduli are Hill's means at 0 K. The DFT code relaxes the crystal and each strained cell's atoms, and gives the stresses. Our own scripts combine them and fit the constants."}, "notes": ["The DFT code strained the relaxed crystal in B3LYP. Its stresses are corrected for a coarse k-mesh by runs of r²SCAN."], "values": {"bulk_modulus_in_GPa": 78, "shear_modulus_in_GPa": 56, "Young's_modulus_in_GPa": 136}, "structure": {"cell": {"a": 5.531}, "sites": [["Ga", "4a", 0, 0, 0], ["P", "4c", 0.25, 0.25, 0.25]], "relaxed_in": "B3LYP", "starting_structure": "a measured one from the Crystallography Open Database"}, "notes_on_the_results": {"notes": ["Elastic constants in GPa (atoms relaxed under strains of about 1%): C₁₁ = 132, C₁₂ = 50.4, C₄₄ = 70.1.", "A polycrystal, by Hill's mean: bulk modulus 77.6 GPa, shear modulus 56.5 GPa, Young's modulus 136 GPa, Poisson's ratio 0.21.", "Held at the hybrid's lattice and not its own, and with its atoms relaxed, r²SCAN gives a bulk modulus of 72.0 GPa and a shear modulus of 55.3 GPa."]}, "run_times": {"this_calculation": ["r²SCAN relaxation in a fixed cell for the elastic constants, 3 runs (2 atoms, 432 k-points): from 3 s (1 step) to 13 s (3 steps) on 4 vCPUs (AMD EPYC), summing to 28 s.", "B3LYP relaxation in a fixed cell for the elastic constants, 2 runs (2 atoms, 5×5×5 k-mesh, 1 step): 7 to 9 s each on 16 vCPUs (AMD EPYC).", "r²SCAN single point for the elastic constants, 4 runs (2 atoms): from 2 s (5×5×5 k-mesh) to 5 s (432 k-points) on 4 vCPUs (AMD EPYC), summing to 13 s.", "Together these used 7.0 vCPU-minutes."]}}